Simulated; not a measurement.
{"formula": "TiCoSb", "space_group": "F-43m", "property": "the elastic constants, and the bulk, shear and Young's moduli", "method": {"name": "small strains, starting from the crystal as relaxed in vdW-DF-cx", "program": "VASP 6.6.1", "run_in": "vdW-DF-cx", "as_run": ["VASP strained the relaxed crystal, in vdW-DF-cx."], "in_general": "The cell is strained slightly along each independent direction, its atoms are relaxed, and the elastic constants are read from the stresses, in the ground state's own method and magnetic order. The moduli are Hill's means for a dense polycrystal at 0 K. They say how a perfect crystal gives at first, and nothing of when it yields or breaks. Our DFT code, VASP or ABINIT gives the forces and stresses, and our own scripts fit the constants to them. Outside our DFT code they also relax the atoms, and they correct VASP's stress for its cutoff."}, "notes": ["VASP strained the relaxed crystal, in vdW-DF-cx."], "structure": {"cell": {"a": 5.829}, "sites": [["Ti", "4a", 0, 0, 0], ["Co", "4c", 0.25, 0.25, 0.25], ["Sb", "4b", 0.5, 0.5, 0.5]], "relaxed_in": "vdW-DF-cx", "starting_structure": "a calculated one from the Materials Project"}, "values": {"bulk_modulus_in_GPa": 155, "shear_modulus_in_GPa": 80, "Young's_modulus_in_GPa": 205}, "notes_on_the_results": {"notes": ["Elastic constants in GPa (atoms relaxed under strains of about 1%): C₁₁ = 282, C₁₂ = 90.9, C₄₄ = 71.4.", "A polycrystal, by Hill's mean: bulk modulus 155 GPa, shear modulus 80.2 GPa, Young's modulus 205 GPa, Poisson's ratio 0.28."]}, "run_times": {"this_calculation": ["The learned potential PET-OMat, finite-difference Hessian to precondition DFT's relaxation, 2 runs (3 atoms): 8 to 9 s each on 4 vCPUs (AMD EPYC).", "VASP, vdW-DF-cx relaxation in a fixed cell for the elastic constants, 2 runs (3 atoms, 7×7×7 k-mesh, 3 steps): 58 to 93 s each on 16 vCPUs (AMD EPYC).", "Together these used 41 vCPU-minutes."]}}